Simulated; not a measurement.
{"material": "amorphous Al₆₉Si₃₁ oxide", "nominal_atomic_percent": {"Al": 25.99, "O": 62.34, "Si": 11.68}, "how_its_cells_were_made": "The learned potential PET-MAD-S 1.6 cooled 6 melts of about 100 atoms (starting temperature 3700 to 4400 K) at 81 to 96 K/ps, with its pressure corrected to DFT's, to 45% of their starting temperature, and then to 300 K in a few ps. VASP, in r²SCAN+rVV10 without spin, then relaxed each glass's atoms and volume at 0 K. Springs kept the hot anions from pairing. So fast a quench leaves more disorder than a real glass has, and the composition may really crystallise or unmix.", "cell": "Number 1 of 6. One cell's values scatter about the glass's.", "atoms_in_the_cell": {"Al": 26, "O": 63, "Si": 12}, "structure": {"method": "A learned potential's quench, last relaxed in r²SCAN+rVV10 by our DFT code.", "cubic_cell_side_angstrom": 10.514, "positions_angstrom": {"Al": [[4.15, 10.19, 2.53], [4.34, 0.36, 5.17], [6.45, 0.44, 9.04], [6.79, 10.08, 3.67], [4.69, 4.66, 0.82], [1.55, 8.6, 9.87], [6.97, 5.81, 9.45], [3.63, 2.15, 9.96], [7.02, 1.19, 6.5], [9.99, 10.46, 4.81], [10.48, 2.95, 5.85], [5.87, 8.02, 7.63], [8.45, 8.04, 3.41], [0.67, 2.13, 8.59], [10.0, 5.47, 3.25], [3.17, 2.36, 2.59], [0.73, 5.94, 5.95], [7.4, 3.84, 2.66], [3.46, 6.68, 5.77], [10.32, 2.43, 2.92], [1.16, 5.85, 0.77], [5.04, 4.98, 3.45], [2.0, 4.43, 3.82], [9.27, 9.77, 0.18], [5.67, 7.86, 4.48], [4.68, 5.04, 8.29]], "O": [[6.29, 0.23, 5.26], [5.96, 0.27, 2.23], [1.2, 7.4, 8.72], [10.46, 1.36, 1.54], [5.37, 4.05, 6.86], [4.64, 9.37, 4.08], [3.91, 1.12, 3.58], [6.0, 4.71, 1.98], [7.41, 5.41, 6.39], [2.12, 5.2, 9.95], [8.47, 5.25, 8.82], [3.83, 3.42, 8.58], [3.53, 9.97, 6.49], [10.34, 7.31, 3.79], [9.35, 3.62, 6.96], [9.0, 8.52, 1.44], [2.45, 7.72, 3.21], [9.3, 9.01, 9.12], [0.9, 9.7, 4.14], [1.16, 2.33, 6.94], [5.62, 4.64, 9.85], [3.78, 3.1, 0.95], [10.02, 6.2, 0.45], [9.18, 3.84, 2.82], [1.51, 2.82, 3.16], [3.24, 5.99, 7.65], [4.04, 8.83, 1.44], [2.41, 5.28, 5.32], [4.63, 6.42, 4.27], [10.08, 0.81, 8.77], [3.87, 6.08, 1.55], [8.51, 6.31, 2.57], [1.9, 7.51, 0.74], [5.45, 1.29, 10.38], [5.66, 6.54, 8.49], [9.81, 9.98, 6.46], [4.26, 1.96, 5.95], [10.02, 1.74, 4.56], [6.69, 8.42, 3.06], [8.59, 9.88, 3.85], [2.85, 9.43, 9.15], [7.57, 7.9, 7.42], [6.48, 4.27, 4.25], [3.67, 3.93, 3.38], [0.18, 4.56, 4.78], [7.76, 0.2, 7.79], [1.81, 1.72, 10.0], [0.7, 5.2, 7.65], [6.04, 1.79, 7.88], [5.37, 9.59, 8.41], [9.71, 6.7, 6.28], [7.45, 2.65, 5.77], [7.36, 6.84, 0.24], [1.75, 7.54, 5.64], [7.31, 2.36, 1.74], [7.65, 0.25, 0.06], [3.77, 1.16, 8.42], [2.68, 0.73, 1.57], [10.4, 3.49, 9.39], [0.65, 9.87, 0.28], [1.11, 5.3, 2.45], [4.93, 7.72, 6.2], [7.56, 7.44, 4.93]], "Si": [[1.23, 8.14, 4.18], [8.72, 6.94, 1.02], [9.72, 4.42, 8.29], [1.27, 0.81, 0.76], [1.86, 5.96, 8.56], [3.19, 7.54, 1.77], [9.33, 10.14, 7.97], [8.15, 6.87, 6.33], [6.74, 4.07, 5.88], [6.61, 1.13, 1.04], [4.55, 2.45, 7.42], [3.75, 10.08, 8.04]]}}, "density": {"method": "The volume that VASP's r²SCAN+rVV10 gave after the learned potential's quench.", "known_error": "It was 4% from the measured density (root mean square) in 45 oxide glasses and dense films.", "g_per_cm3": 2.92}, "thermal_conductivity": {"method": "Calculated by the harmonic theory of Allen and Feldman, in r²SCAN+rVV10 without spin, by our plane-wave PAW DFT code. That relaxed the cell's atoms again at its volume, to 0.003 eV/Å, and found its force constants by perturbation theory, at 500 eV and Γ. They were interpolated to 4×4×4 wavevectors, with the long-ranged forces of the Born charges. A mode's diffusivity sums its couplings to the others by the heat flux, and we gave that sum's delta function a Gaussian's standard deviation of 1.5 meV, which is four spacings of the lower half of the modes. The modes have Bose–Einstein statistics, and the structure is frozen at every temperature. Anharmonicity, the long free paths of sound waves, any electrons' heat and a film's interfaces are left out.", "known_error": "It usually reads low, and it failed its check on films. For about 55 bulk oxide glasses at room temperature, it gave a median 0.8 of the measured value, and 0.65 to 1.1 for eight in ten. About a quarter of those were measured as diffusivities, which we multiplied by our own heat capacities. For 19 oxide and nitride films the median was 0.8 too, but that range was 0.5 to 1.6, and it predicted the changes between one laboratory's films no better than assuming none. In–Zn and In–Ga–Zn oxides read 0.45 to 0.75, and no oxide of Hf or Zr could be checked. Other temperatures are nearly unchecked, and the cold values can be much lower still, as Si₃N₄'s was at 100 K.", "at_300_k_w_per_m_k": 1.23, "along_x_y_and_z_at_300_k_w_per_m_k": [1.2, 1.19, 1.3], "by_temperature_w_per_m_k": {"100 K": 0.5, "150 K": 0.767, "200 K": 0.97, "250 K": 1.12, "300 K": 1.23, "400 K": 1.37, "500 K": 1.46, "600 K": 1.51}}, "dielectric_response": {"method": "Perturbation theory in r²SCAN+rVV10 by our DFT code, on a shifted 2×2×2 mesh, with the ions' part from the harmonic modes at Γ. One soft mode can dominate that part in a cell.", "known_error": "These weren't themselves checked against measurements. In 356 oxide cells both constants were a median 2% above those of a method in VASP, whose static constant erred by about 25% against measured oxides. That one was 1.6 to 1.8 times too high for five of nine films with much La or Zr, and only 0.4 to 0.6 of the four highest measured constants, those of Nb₂O₅, SrTa₂O₆, LaLuO₃ and a bismuth borate.", "electronic_dielectric_constant": 2.65, "static_dielectric_constant": 6.9, "mean_born_charges_e": {"Al": 2.78, "O": -1.75, "Si": 3.15}}, "run_times": ["r²SCAN+rVV10 relaxation, perturbation theory with a field and Allen–Feldman sums in our DFT code (101 atoms): 330 s on 16 vCPUs (AMD EPYC)."]}